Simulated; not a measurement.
{"formula": "AgBi2SbTe4", "space_group": "P2/m", "property": "Mössbauer parameters", "of": {"nucleus": "121Sb"}, "method": {"name": "r²SCAN+rVV10", "program": "dft", "known_error": "In our tests its isomer shifts missed 16 measured ones by 0.5 mm/s on average, and its quadrupole couplings missed 83 measured ones of various elements, three of them Sb's, by 10% in the median."}, "notes": ["The parameters are for atoms at rest. Velocities are for the γ ray of 37.13 keV.", "The isomer shift is against InSb, from the density at the nucleus by a straight line that is fitted to the measured shifts of 16 sites. In our tests that line put InSb itself at +0.47 mm/s, and not at zero. How well it ranks similar crystals hasn't been tested.", "Spin–orbit coupling is left out, which can move the gradients at and beside Bi, Sb and Te. In our tests it moved some heavy elements' by next to nothing, and Bi's in Bi₂Se₃ by over half."], "caution": "Some of these results are doubtful; see the notes after them.", "values": {"sites": {"Sb": {"isomer_shift_mm_per_s": -4.67, "quadrupole_coupling_mm_per_s": null}}}, "structure": {"cell": {"a": 7.647, "b": 4.333, "c": 7.742, "beta": 108.35}, "sites": [["Ag", "1a", 0, 0, 0], ["Bi", "1f", 0, 0.5, 0.5], ["Bi", "1g", 0.5, 0, 0.5], ["Sb", "1e", 0.5, 0.5, 0], ["Te", "2m", 0.2486, 0, 0.7613], ["Te", "2n", 0.2414, 0.5, 0.2361]], "relaxed_in": "r²SCAN+rVV10", "starting_structure": "a calculated one from the Alexandria database"}, "ground_state": {"method": "r²SCAN+rVV10", "program": "dft", "energy_above_hull_meV_per_atom": 103, "magnetic_order": "none"}, "notes_on_the_results": {"notes": ["At Sb the quadrupole coupling comes out as 0.75 mm/s in size. That isn't given as a value, since a coarser mesh of k-points changes it by 1.24 mm/s.", "The remaining notes are on the crystal's structure and ground state.", "Spin–orbit coupling takes the ground state's density of states at the Fermi level from 0.50 to 0.30 per eV per atom. So large a change may come from a sharp peak, and is then unreliable."]}, "run_times": {"this_property": ["r²SCAN+rVV10 single point with electric field gradients, 2 runs (8 atoms): 25 s (784 k-points) and 39 s (1,620 k-points) on 16 vCPUs (AMD EPYC)."]}}